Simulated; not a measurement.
{"formula": "CaCr(PO4)2", "space_group": "C2/m", "property": "infrared spectrum", "method": {"name": "PBEsol+U (U = 2.8 eV on Cr), from the harmonic vibrations at Γ and the Born charges", "program": "dft", "known_error": "In our tests of r²SCAN on 200 measured infrared and Raman lines of 41 crystals, half of the frequencies were within 1.6% and nine in ten within 7%, soft ones worst, but no intensity was compared with a measurement; none of those tests was on a magnet or was in PBEsol+U."}, "notes": ["By symmetry, the optical modes are 9Ag + 6Bg, seen in Raman spectra alone; and 7Au + 11Bu, seen in infrared spectra alone.", "Only a few kinds of bond are examined in naming a mode's motion, so it may also stretch others.", "The lines are at their harmonic, transverse frequencies, and a negative one is imaginary. Stability away from Γ wasn't calculated. Intensities are areas, averaged over directions and for a mole of the formula as it's written. A relative one has the largest as 100, and is null where symmetry forbids the line. Brackets give the direction of the field that is absorbed. Only the main shares of the kinetic energy are given.", "The remaining notes are on the crystal's structure and ground state.", "r²SCAN+U can choose the wrong magnetic order, or give one to a crystal that really has none."], "caution": "Some of these results are doubtful; see the notes after them.", "values": {"infrared_active_lines": 18, "strongest_line_cm-1": null}, "structure": {"cell": {"a": 7.754, "b": 5.186, "c": 6.99, "beta": 93.07}, "sites": [["Ca", "2a", 0, 0, 0], ["Cr", "2c", 0, 0, 0.5], ["P", "4i", 0.3665, 0, 0.7227], ["O", "4i", 0.2345, 0, 0.5476], ["O", "4i", 0.292, 0, 0.9164], ["O", "8j", 0.0221, 0.2539, 0.2971]], "relaxed_in": "r²SCAN+U (U = 1 eV on Cr)", "starting_structure": "a calculated one from the Alexandria database"}, "ground_state": {"method": "r²SCAN+U", "program": "dft", "energy_above_hull_meV_per_atom": 13, "magnetic_order": "ferromagnetic", "kind_of_order_is_decided_in_this_method": false}, "notes_on_the_results": {"notes": ["In r²SCAN+U the gap is under 0.3 eV, so the crystal was relaxed again in PBEsol+U, with a U of 2.8 eV on Cr. These results are for that crystal, and the structure that is given is the one from which it began. The new cell is 0.1% smaller, and its gap on the k-mesh is 0.17 eV. In PBEsol+U the least direct gap is only 0.30 eV, just under our limit of 0.3 eV, below which the response to a field may not be converged. So the spectrum's numbers are only as calculated, and none but the number of lines counts as a value.", "The Born charges, as means over directions and each element's atoms, are 2.74 for Ca, 5.00 for Cr, 4.36 for P and −2.06 for O. A line's dipole needn't follow from the mean Born charges, since their principal values run from 2.24 to 3.54 for Ca, from 3.17 to 6.82 for Cr, from 2.74 to 5.55 for P and from −4.76 to −0.72 for O.", "The lowest frequency is too near zero to tell whether the crystal would distort, since for such a vibration a real one under 28 cm⁻¹ can't be told from an imaginary one.", "The remaining notes are on the crystal's structure and ground state.", "The magnetic order is undecided, since the lowest states are too close to rank with confidence.", "The gap depends on the order: in r²SCAN+U and on the same k-points, another state, with opposed spins and no net moment, has a gap that is 0.29 eV wider.", "In our tests on oxides of tetravalent or pentavalent Cr, so narrow a gap in r²SCAN with a U was typically a quarter of HSE06's. So it may be several times too narrow, though the only one that we could set against measurement was too wide."]}, "run_times": {"this_property": ["PBEsol+U single point, 9 runs (12 atoms, spin-polarised): from 8 s (48 k-points, light settings) to 22 s (288 k-points) on 4 vCPUs (AMD EPYC), summing to 1.8 min.", "PBEsol+U single point (12 atoms, 384 k-points, spin-polarised): 14 s on 16 vCPUs (AMD EPYC).", "PBEsol+U search for the lowest filling of the orbitals, 2 runs (12 atoms, spin-polarised, light settings): 5 s (18 k-points) and 53 s (24 k-points) on 4 vCPUs (AMD EPYC).", "PBEsol+U relaxation (12 atoms, 147 k-points, spin-polarised, 7 steps): 12 s on 16 vCPUs (AMD EPYC).", "PBEsol+U single point with band energies, 3 runs (12 atoms, 288 k-points, spin-polarised): from 12 s (bands at 30 k-points) to 21 s (bands at 244 k-points) on 16 vCPUs (AMD EPYC), summing to 46 s.", "PBEsol+U DFPT Γ-point phonons, permittivity and Born charges with their ground state (12 atoms, 288 k-points, 968-point k-mesh for the density and further k-points of its own for the field's response, spin-polarised): 3.5 min on 16 vCPUs (AMD EPYC).", "PBEsol+U DFPT Γ-point phonons with their ground state (12 atoms, 1,183 k-points, spin-polarised): 7.1 min on 16 vCPUs (AMD EPYC).", "Together these used 3.3 vCPU-hours."]}}